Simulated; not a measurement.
{"material": "amorphous Si₀.₈Zr₀.₂O₁.₄₅N₀.₃₆ on 4H-SiC", "family": "amorphous insulators on GaN and silicon carbide", "design": {"channel": "4H-SiC", "host": "Si", "guest": "Zr", "share": 0.2, "nitrogen": 0.2}, "what": "one cell of amorphous Si₀.₈Zr₀.₂O₁.₄₅N₀.₃₆", "formula": "Zr8N14O59Si32", "method": "Quenched from the melt with the learned potential PET-MAD, which also gave the vibrations, and relaxed with its cell in r²SCAN (our DFT code). The gap with vibrations is from one snapshot, so its difference from the gap at rest is noisy. A gap is at Γ. It passes over one filled level for every 20 anions, and up to as many empty ones that are spread over fewer than ten atoms. The optical permittivity is from r²SCAN in VASP.", "check_against_measurements": {"summary": "Barriers for holes were compared with 18 photoemission values from three groups, mostly of simple oxides on GaN. A change of insulator within one group's values was 0.63 eV off, against 1.03 eV for predicting no change, but among the metal oxides alone it was hardly better than predicting no change. Barriers for electrons failed the same check (1.6 eV off, no better than no change), and oxynitrides, the interface's own dipole and the other properties are unchecked.", "properties": {"barrier for holes": {"bar": "missed, with an error in a change of 0.63 eV, where 0.5 was allowed and predicting no change gives 1.03", "least_change_taken_as_resolved": "0.65 eV"}}, "failed": {"barrier for electrons": "an error in a change of 1.63 eV, against a bar of 0.50 and 1.60 for predicting no change"}}, "known_limit": "Against 12 measured cases on GaN and SiC, ten of this method's conduction edges were within about 0.8 eV, as often high as low. MgO's was about 3 eV too low, and that of an oxide of Al and Ti 1.5 eV too high. So a change in the barrier for electrons between insulators was no better than predicting none.", "caveats": ["By our own rule, a cell is partly crystallised if its cations' strongest Bragg peak is over half a perfect crystal's. Glassy ones have 0.15 to 0.4 of it, and some lie between.", "The hybrid's gaps of these glasses can miss those of real films by about 2 eV either way. Silica's is 9.9 eV against a measured 8.9 (Afanas'ev and Stesmans, 2000), and MgO's barriers on GaN are 2.3 eV for holes and 0.1 for electrons, against a measured 1.2 and 2.8 (Supardan and colleagues, 2019)."], "quench_ps": 13.8, "partly_crystallised": false, "density_g_cm3": 3.005, "optical_permittivity_zz": 2.949, "gap_ev": {"r2scan": 4.242, "hse06": 5.247, "dielectric_dependent_pbe0": 6.324, "dielectric_dependent_pbe0_with_vibrations": 6.088}, "cations": {"Si": {"anions_around": 4.0, "median_bond_angstrom": 1.636}, "Zr": {"anions_around": 5.5, "median_bond_angstrom": 2.126}}, "largest_force_left_ev_angstrom": 0.022, "structure_from_learned_potential": {"lattice_angstrom": [[11.535, 0.0, 0.0], [0.0, 11.535, 0.0], [0.0, 0.0, 11.535]], "sites_fractional": [["O", 0.1358, 0.9437, 0.7868], ["O", 0.6974, 0.22, 0.1309], ["O", 0.581, 0.0321, 0.1967], ["Si", 0.7705, 0.2792, 0.5628], ["O", 0.4475, 0.5753, 0.9657], ["Zr", 0.0479, 0.1581, 0.2803], ["Si", 0.6851, 0.9463, 0.5568], ["O", 0.029, 0.8983, 0.4742], ["Zr", 0.3219, 0.288, 0.1937], ["O", 0.9336, 0.2911, 0.2726], ["O", 0.3695, 0.8575, 0.3964], ["O", 0.7185, 0.6732, 0.7787], ["N", 0.4871, 0.34, 0.9253], ["N", 0.5062, 0.8228, 0.1893], ["O", 0.6602, 0.4441, 0.779], ["Si", 0.326, 0.6448, 0.9454], ["Si", 0.1408, 0.5084, 0.8069], ["Zr", 0.8565, 0.1441, 0.0284], ["O", 0.7163, 0.1822, 0.478], ["Si", 0.9266, 0.4232, 0.2309], ["O", 0.3614, 0.4239, 0.1068], ["Si", 0.7111, 0.119, 0.7644], ["Si", 0.1891, 0.2753, 0.7065], ["Si", 0.6472, 0.7861, 0.1425], ["O", 0.0129, 0.6712, 0.4694], ["N", 0.7082, 0.9906, 0.6948], ["O", 0.9573, 0.9973, 0.6668], ["O", 0.4257, 0.7594, 0.5939], ["Si", 0.4431, 0.7659, 0.3129], ["O", 0.12, 0.9948, 0.2806], ["N", 0.1196, 0.2302, 0.4269], ["O", 0.6836, 0.3847, 0.5411], ["Si", 0.7291, 0.3603, 0.0855], ["O", 0.299, 0.3504, 0.3489], ["N", 0.164, 0.2168, 0.1596], ["O", 0.942, 0.5251, 0.3326], ["Zr", 0.4466, 0.1568, 0.9274], ["O", 0.7774, 0.0852, 0.8915], ["Si", 0.7044, 0.5571, 0.7007], ["N", 0.5868, 0.1909, 0.8014], ["O", 0.7851, 0.2213, 0.6892], ["Si", 0.0046, 0.8956, 0.7549], ["N", 0.4714, 0.9853, 0.0006], ["O", 0.6456, 0.813, 0.5745], ["O", 0.1161, 0.4509, 0.466], ["Si", 0.6647, 0.5192, 0.2148], ["Si", 0.2512, 0.0051, 0.731], ["Si", 0.5798, 0.1508, 0.4566], ["Si", 0.0123, 0.6473, 0.3235], ["N", 0.273, 0.3249, 0.5875], ["O", 0.1618, 0.0024, 0.0575], ["O", 0.2768, 0.1798, 0.965], ["Si", 0.4201, 0.3295, 0.5775], ["O", 0.9029, 0.3253, 0.5226], ["Si", 0.2066, 0.3455, 0.4546], ["Si", 0.5518, 0.717, 0.543], ["O", 0.9043, 0.8658, 0.8441], ["N", 0.8375, 0.3183, 0.992], ["O", 0.5815, 0.0123, 0.4792], ["O", 0.6635, 0.6536, 0.183], ["O", 0.9505, 0.7583, 0.2707], ["O", 0.5357, 0.7095, 0.4018], ["O", 0.3555, 0.6646, 0.2681], ["O", 0.9485, 0.1114, 0.4759], ["Si", 0.2392, 0.6803, 0.191], ["Si", 0.5798, 0.1698, 0.1955], ["O", 0.0199, 0.4397, 0.1266], ["O", 0.7355, 0.861, 0.2238], ["O", 0.4663, 0.2049, 0.1199], ["O", 0.6271, 0.4995, 0.3486], ["O", 0.4652, 0.4262, 0.4848], ["Zr", 0.8722, 0.911, 0.2942], ["O", 0.5543, 0.2078, 0.3277], ["Si", 0.9285, 0.983, 0.5323], ["O", 0.0292, 0.7826, 0.6696], ["Zr", 0.7194, 0.8335, 0.8367], ["O", 0.1354, 0.6228, 0.266], ["O", 0.2506, 0.592, 0.8387], ["Zr", 0.0133, 0.3759, 0.9679], ["O", 0.031, 0.1776, 0.9774], ["O", 0.0331, 0.5282, 0.898], ["O", 0.9022, 0.0574, 0.1889], ["O", 0.6848, 0.8119, 0.0105], ["Si", 0.563, 0.3401, 0.8001], ["O", 0.287, 0.9502, 0.6046], ["N", 0.1603, 0.3622, 0.8222], ["Si", 0.4736, 0.447, 0.0219], ["N", 0.5999, 0.4394, 0.1028], ["Si", 0.47, 0.9591, 0.1435], ["O", 0.2125, 0.8158, 0.1761], ["O", 0.3441, 0.0005, 0.1999], ["O", 0.4664, 0.3677, 0.7013], ["O", 0.2474, 0.6294, 0.062], ["O", 0.241, 0.1448, 0.73], ["Si", 0.4373, 0.8907, 0.8921], ["Si", 0.595, 0.4785, 0.4838], ["Si", 0.0752, 0.7814, 0.5386], ["Si", 0.1609, 0.1409, 0.0318], ["O", 0.3638, 0.9888, 0.8148], ["Si", 0.3269, 0.8364, 0.5302], ["O", 0.4821, 0.2075, 0.5385], ["N", 0.6083, 0.5873, 0.5842], ["O", 0.8322, 0.53, 0.6439], ["O", 0.3537, 0.7814, 0.9245], ["O", 0.2099, 0.7583, 0.5218], ["O", 0.5472, 0.849, 0.8207], ["Zr", 0.9807, 0.5088, 0.5589], ["Si", 0.013, 0.2277, 0.5237], ["O", 0.0897, 0.5413, 0.6794], ["N", 0.8075, 0.9364, 0.4677], ["Si", 0.2098, 0.9535, 0.1826], ["N", 0.7904, 0.4476, 0.1872], ["O", 0.0582, 0.2462, 0.6535]]}, "structure_after_r2scan": {"lattice_angstrom": [[11.43, 0.016, 0.375], [0.016, 11.693, 0.037], [0.375, 0.037, 11.46]], "sites_fractional": [["O", 0.1276, 0.9386, 0.7942], ["O", 0.6927, 0.2252, 0.1277], ["O", 0.5749, 0.0346, 0.1889], ["Si", 0.7729, 0.2813, 0.5568], ["O", 0.4533, 0.5738, 0.9554], ["Zr", 0.0338, 0.1618, 0.2846], ["Si", 0.6897, 0.9463, 0.5536], ["O", 0.0411, 0.8929, 0.4788], ["Zr", 0.3126, 0.293, 0.1856], ["O", 0.9259, 0.2964, 0.2865], ["O", 0.3705, 0.8604, 0.4017], ["O", 0.7107, 0.6707, 0.7757], ["N", 0.4958, 0.3379, 0.9338], ["N", 0.5091, 0.8272, 0.1909], ["O", 0.6548, 0.4425, 0.7698], ["Si", 0.3301, 0.6424, 0.9414], ["Si", 0.1467, 0.5083, 0.8054], ["Zr", 0.8556, 0.1447, 0.0203], ["O", 0.7229, 0.1853, 0.4728], ["Si", 0.9245, 0.425, 0.237], ["O", 0.3621, 0.4321, 0.1093], ["Si", 0.7106, 0.1184, 0.7594], ["Si", 0.1858, 0.2707, 0.7088], ["Si", 0.6519, 0.791, 0.1409], ["O", 0.0151, 0.6684, 0.4742], ["N", 0.7118, 0.9905, 0.6907], ["O", 0.9583, 0.9906, 0.6672], ["O", 0.4271, 0.7624, 0.5994], ["Si", 0.4429, 0.7684, 0.3156], ["O", 0.0897, 0.9885, 0.2691], ["N", 0.1239, 0.226, 0.4248], ["O", 0.6895, 0.3879, 0.5328], ["Si", 0.7317, 0.3635, 0.0857], ["O", 0.3135, 0.3408, 0.3462], ["N", 0.1542, 0.2142, 0.1603], ["O", 0.9375, 0.5253, 0.3395], ["Zr", 0.4505, 0.1571, 0.9317], ["O", 0.7739, 0.0922, 0.8856], ["Si", 0.7009, 0.558, 0.6957], ["N", 0.5824, 0.1899, 0.7946], ["O", 0.7844, 0.2217, 0.6828], ["Si", 0.9996, 0.8921, 0.7582], ["N", 0.4636, 0.9848, 0.0003], ["O", 0.6498, 0.8135, 0.5689], ["O", 0.1256, 0.445, 0.4608], ["Si", 0.6669, 0.5262, 0.2104], ["Si", 0.2447, 0.0027, 0.737], ["Si", 0.5864, 0.1504, 0.4592], ["Si", 0.0085, 0.6465, 0.3283], ["N", 0.2729, 0.3163, 0.5861], ["O", 0.1679, 0.0049, 0.0519], ["O", 0.2795, 0.1902, 0.9657], ["Si", 0.4207, 0.3265, 0.5835], ["O", 0.9098, 0.325, 0.5235], ["Si", 0.2133, 0.337, 0.4525], ["Si", 0.5545, 0.7193, 0.5411], ["O", 0.8947, 0.866, 0.8514], ["N", 0.8434, 0.3185, 0.9901], ["O", 0.5883, 0.0135, 0.4802], ["O", 0.6707, 0.6596, 0.1799], ["O", 0.9473, 0.7547, 0.2757], ["O", 0.5357, 0.7121, 0.4005], ["O", 0.3534, 0.673, 0.2696], ["O", 0.9521, 0.1101, 0.4847], ["Si", 0.2401, 0.6836, 0.1919], ["Si", 0.575, 0.1701, 0.1969], ["O", 0.0263, 0.4358, 0.1325], ["O", 0.7436, 0.8662, 0.2127], ["O", 0.4609, 0.2058, 0.1269], ["O", 0.6236, 0.5066, 0.346], ["O", 0.4678, 0.4249, 0.4923], ["Zr", 0.8802, 0.9132, 0.2831], ["O", 0.5583, 0.2029, 0.3317], ["Si", 0.9353, 0.9784, 0.5315], ["O", 0.0239, 0.7777, 0.6761], ["Zr", 0.714, 0.8309, 0.8298], ["O", 0.1354, 0.6216, 0.2691], ["O", 0.257, 0.5892, 0.8373], ["Zr", 0.0185, 0.3767, 0.9707], ["O", 0.0349, 0.1771, 0.9718], ["O", 0.0369, 0.5289, 0.9027], ["O", 0.8952, 0.0692, 0.1828], ["O", 0.6807, 0.8147, 0.0042], ["Si", 0.5596, 0.3382, 0.798], ["O", 0.283, 0.9481, 0.6092], ["N", 0.1616, 0.3629, 0.8214], ["Si", 0.4796, 0.4514, 0.0214], ["N", 0.6049, 0.4491, 0.0993], ["Si", 0.4645, 0.9589, 0.1444], ["O", 0.2049, 0.8155, 0.1739], ["O", 0.333, 0.9948, 0.2056], ["O", 0.455, 0.3627, 0.7109], ["O", 0.2522, 0.6288, 0.0643], ["O", 0.2291, 0.1397, 0.7356], ["Si", 0.4303, 0.8924, 0.892], ["Si", 0.597, 0.48, 0.483], ["Si", 0.0769, 0.7754, 0.5433], ["Si", 0.1594, 0.1425, 0.0308], ["O", 0.3547, 0.9866, 0.8181], ["Si", 0.3269, 0.8346, 0.5375], ["O", 0.4891, 0.2074, 0.5479], ["N", 0.6093, 0.5895, 0.5806], ["O", 0.8335, 0.5306, 0.6403], ["O", 0.3518, 0.779, 0.9232], ["O", 0.214, 0.7512, 0.531], ["O", 0.5438, 0.8544, 0.8152], ["Zr", 0.9898, 0.5036, 0.5612], ["Si", 0.0162, 0.2249, 0.5296], ["O", 0.0971, 0.539, 0.6787], ["N", 0.8177, 0.9372, 0.4611], ["Si", 0.1995, 0.9517, 0.1793], ["N", 0.7919, 0.4489, 0.1864], ["O", 0.0546, 0.2475, 0.6589]]}, "run_times": ["r²SCAN and HSE06 on the channel's crystal in our DFT code (8 atoms): 8 s on 16 vCPUs (Intel Xeon).", "melt, quench and vibrations of the glass with PET-MAD, 6 runs (113 atoms): 1,919 to 2,531 s each on 4 vCPUs (AMD EPYC).", "r²SCAN relaxation of the glass in our DFT code, 6 runs (113 atoms): 293 to 877 s each on 16 vCPUs (Intel Xeon).", "levels of the glass in our DFT code, once with HSE06 and twice with dielectric-dependent PBE0, 6 runs (113 atoms): 265 to 465 s each on 16 vCPUs (Intel Xeon).", "melt and quench of the insulator on the channel with PET-MAD, 10 runs (289 atoms): 827 to 1,871 s each on 16 vCPUs (AMD EPYC, Intel Xeon).", "r²SCAN relaxation of the stack in our DFT code, 10 runs (385 atoms): 157 to 227 s each on 16 vCPUs (AMD EPYC, Intel Xeon)."]}